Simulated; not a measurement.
{"formula": "Ca(SCN)2", "space_group": "C2/c", "property": "point defect", "of": {"defect": "Ca vacancy"}, "method": {"name": "r²SCAN supercell at one k-point, searched from several starting structures in PBEsol, corrected for its size, and set against HSE06's band edges", "program": "VASP 6.6.1, with our DFT code for the band edges and the permittivity, and pydefect 0.10.1 for the correction", "known_error": "This sort of defect wasn't checked systematically, but donors' levels deeper than 0.1 eV were 0.4 eV from measured ones on average, and anion vacancies' 0.6 eV, and localised holes were up to 0.8 eV too deep; formation energies were 0.5 eV off for Schottky and Frenkel pairs, nearly all in halides, and a like calculation of neutral oxygen vacancies was 0.8 eV off."}, "notes": ["Charges from +2 to −2 were calculated, in a supercell of 56 atoms whose images lie 10.1 Å apart. There, at one mean-value k-point, away from Γ, VASP relaxed 37 defect structures with PBEsol, and then, with r²SCAN, the best at each charge that the defect held. A relaxation stops, often at its first step in the second functional, once it is predicted to gain under 4 meV more in the first or 8 meV in the second, and that gain is counted. One that runs out of steps may have up to 50 meV left. The size correction (after Kumagai and Oba) uses a static permittivity of 5.7 to 8.6 by axis.", "The remaining notes are on the crystal's structure and ground state.", "The gap in r²SCAN is typically 20 to 30% too narrow, by our tests."], "caution": "Some of these results are doubtful; see the notes after them.", "structure": {"cell": {"a": 9.754, "b": 6.404, "c": 7.761, "beta": 90.29}, "sites": [["Ca", "4e", 0, 0.0883, 0.25], ["C", "8f", 0.1162, 0.3599, 0.8979], ["N", "8f", 0.0566, 0.2128, 0.95], ["S", "8f", 0.2006, 0.4426, 0.3233]], "relaxed_in": "r²SCAN", "starting_structure": "a measured one from the Crystallography Open Database"}, "values": {"host_band_gap_eV": 4.6, "stable_charges": [0, -1, -2], "transition_levels": [{"charges": "0/-1", "above_valence_band_eV": null, "below_conduction_band_eV": null}, {"charges": "-1/-2", "above_valence_band_eV": 1.73, "below_conduction_band_eV": 2.86, "kind": "hole localised at the defect"}], "formation_energy_with_fermi_level_at_valence_band_top_eV": {"0": 3.61, "-1": 3.85, "-2": 5.58}, "formation_energy_with_fermi_level_in_mid_gap_eV": 0.98, "growth_for_these_energies": {"chemical_potentials_from_elements_at_0_K_eV": {"Ca": -4.92}, "in_equilibrium_with": ["the phases into which the crystal would decompose, in its place", "elemental S", "solid CaS from the Materials Project"]}, "unpaired_electrons": {"0": 0, "-1": 1, "-2": 0}, "capture_of_a_carrier": {"charge_before": -1, "captures": "electron", "zero_phonon_line_eV": 2.86, "relaxation_energy_eV": 0.85, "mean_phonon_energy_meV": 57, "huang_rhys_factor": null, "classical_barrier_to_nonradiative_capture_eV": 1.2, "emission_peak_if_radiative_eV": 2.02, "emission_width_at_300_K_eV": 0.58}}, "ground_state": {"method": "r²SCAN", "program": "our DFT code", "energy_above_hull_meV_per_atom": 193, "magnetic_order": "none"}, "notes_on_the_results": {"notes": ["Aligned by the mean electrostatic potential, HSE06's valence-band top lies 0.38 eV below r²SCAN's, and its conduction-band bottom 0.37 eV above r²SCAN's, whose gap is 3.84 eV with the supercell's settings. Unless it is said below, a deep level stays put while those edges move, so its depth changes by that edge's shift.", "The level (0/−1) isn't settled, since if the localised hole comes out too deep, it comes out too near the valence band. The crossing (0/−2) doesn't depend on that, and lies 0.99 eV above the valence-band top. At the level (−1/−2) the hole is localised on a pair of S that were 3.71 Å apart. Its energy is taken from the orbital that it empties, in the distorted cell with that orbital filled, since r²SCAN would spread it out, and moves with the valence-band top from r²SCAN to HSE06.", "At a charge of −2, its 4 nearest N (at first 2.53 Å away) move about 0.45 Å outwards, and its 2 nearest S (at first 3.05 Å away) move by under 0.05 Å on average. At a charge of 0, one N atom nearby moves 2.1 Å, and then has 1 C at 1.20 Å. At a charge of −1 the defect has the localised hole. It is shared by two S, which close from 3.71 to 2.94 Å and hold 42% and 28% of its orbital.", "By these energies the crystal can't form from N₂ at 1000 K and 1 bar (−1.03 eV for N), so, of the growths that its competing phases allow, the one that needs the least of that gas is taken, whether or not it is the best. These energies put the crystal 188 meV per atom above its competing phases of other formulas, so it is taken as level with them, which narrows the chemical potentials' range or fixes them.", "At a charge of −1 the defect can capture an electron from the conduction-band bottom, which frees 2.86 eV. The atoms then move, by 4.6 amu^½ Å in mass-weighted distance, and give 0.85 eV to phonons, so the emission peaks at 2.02 eV. Of that relaxation, 0.20 eV is the correction for the cell's size, mostly for the ions' polarisation beyond it. The motion and its forces are only those within the cell. By the forces that set off that motion, the phonons' mean energy is 57 meV, and so the Huang–Rhys factor is 15. That makes the band 0.52 eV wide at half its height in the cold, and 0.58 eV at 300 K. The two states' parabolas cross 1.2 eV up, which is the classical barrier to capture without light. Any error in HSE06's gap passes into these energies. Stiff modes rule the phonons' mean energy, and far softer ones the atoms' motion, so that Huang–Rhys factor can't be trusted. The electron is taken from its band's edge, though by this method it first traps itself in this crystal, by 0.67 eV, which would lower the zero-phonon line by as much. In our tests in GaN, this method's emission peaks were 0.15 to 0.9 eV too low.", "At a charge of +2 and 0 at least one starting structure didn't settle, or rearranged the whole cell, and is left out. At a charge of 0 or above, the vacancy's holes can bond the anions around it in many ways. So further starting structures brought those anions together, or moved one towards the empty site. The most promising new structures, if any, were also relaxed in r²SCAN, and count where it finds them clearly lower. A still lower one isn't ruled out.", "By this method a hole also traps itself in the perfect crystal, by 0.23 eV, so no more than the rest of its depth binds it to the defect.", "These numbers aren't settled, and are only for information. Counted from the valence-band top, the runs put the level (0/−1) at 0.24 eV.", "With the Fermi level less than 1.81 eV below the conduction-band bottom its energy is below zero, so it would form until it had pushed the Fermi level back. No growth is in equilibrium with so unstable a crystal. Its own atoms' chemical potentials are on average 0.19 eV higher than those that are used, and one element's may be many times that, which would shift the formation energies, but not the levels.", "The size correction reaches 1.6 eV, so the energy at a charge of −2 is less sure. Only the nearest neighbours are listed, so longer bonds may be left out. HSE06 often makes so wide a gap too narrow, by a few tenths of an eV or, in the widest, by over 2 eV, so levels may lie further from one edge or both than is given, and one just inside the true gap may be missed. The edges' error also passes into the formation energies of charged states, and of those with a shallow or localised carrier."]}, "run_times": {"this_property": ["Our DFT code, r²SCAN single point (14 atoms, 48 k-points): 9 s on 4 vCPUs (Intel Xeon Platinum 8488C).", "Our DFT code, HSE06 single point with band energies (14 atoms, 24 k-points, bands at 7 k-points): 73 s on 16 vCPUs (AMD EPYC).", "Our DFT code, r²SCAN single point with band energies (14 atoms, 75 k-points, bands at 4 k-points): 12 s on 4 vCPUs (AMD EPYC).", "Our DFT code, r²SCAN DFPT Γ-point phonons, permittivity and Born charges with their ground state (14 atoms, 48 k-points, further k-points of its own for the field's response): 26 s on 16 vCPUs (AMD EPYC).", "pydefect, finite-size charge corrections, 32 runs: 2 to 6 s each on 4 vCPUs, summing to 1.7 min.", "Its runs, timed or not, include those on the perfect crystal, and any on an element, but not those behind its hull of competing phases."]}}